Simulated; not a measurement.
{"formula": "TlRuF6", "space_group": "R-3m", "property": "band gap", "method": {"name": "HSE06, without phonons or spin–orbit coupling", "program": "dft", "known_error": "In our one test on a magnet of a 4d or 5d metal HSE06's gap was about 2 eV wider than the measured one, and in 44 magnetic insulators of 3d metals it missed by 0.7 eV on average."}, "notes": ["Whether the gap is direct is judged in the zone of the magnetic cell, which is twice as large as the crystal's primitive cell and folds its bands.", "Excitations within a partly filled d shell can absorb light far below this gap.", "Spin–orbit coupling, which is left out, may change this gap.", "The remaining notes are on the crystal's structure and ground state.", "The magnetic orders were compared without spin–orbit coupling, which is strong on Ru, and can change which is lowest.", "r²SCAN can choose the wrong magnetic order, or give one to a crystal that really has none."], "values": {"band_gap_eV": 2.7, "gap_type": "indirect, but nearly direct", "least_direct_gap_eV": 2.73, "band_gap_with_spin_orbit_eV": null}, "structure": {"cell": {"a": 7.681, "c": 7.56}, "sites": [["Tl", "3a", 0, 0, 0], ["Ru", "3b", 0, 0, 0.5], ["F", "18h", 0.1134, 0.8866, 0.646]], "relaxed_in": "r²SCAN", "starting_structure": "a calculated one from the Alexandria database"}, "ground_state": {"method": "r²SCAN", "program": "dft", "energy_above_hull_meV_per_atom": 0, "band_gap_eV": 1.68, "band_gap_with_spin_orbit_eV": 1.65, "magnetic_order": "antiferromagnetic"}, "notes_on_the_results": {"notes": ["HSE06 with spin–orbit coupling isn't set up here for magnets. The change that the coupling makes in r²SCAN would leave a gap of 2.67 eV, but what it does to this partly filled shell there needn't hold in HSE06.", "The remaining notes are on the crystal's structure and ground state.", "The crystal's relaxation began in space group C2/m with 8 atoms in the primitive cell, and ended within 0.03 Å of the higher symmetry of space group R-3m."]}, "run_times": {"this_property": ["HSE06 single point with band energies (16 atoms, 3×3×3 k-mesh, bands at 6 k-points, spin-polarised): 59 s on 16 vCPUs (Intel Xeon)."]}}